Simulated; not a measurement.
{"formula": "BiICl4", "space_group": "C2/c", "property": "orbital make-up of the electronic states", "method": {"name": "r²SCAN+rVV10, with Löwdin's projections of the states", "program": "our DFT code", "known_error": "In our tests on 61 crystals, our DFT code and VASP agreed within 0.05 eV on a centre and 1 point on a share nine times in ten, but another choice of orbitals often changes a share by 10 to 60% of itself, and typically moves a centre by 0.1 eV, or by 0.3 for an early metal's d and 0.7 for a metal's p."}, "notes": ["Our DFT code projects the states on free atoms' orbitals, made orthogonal by Löwdin's method, and our own script averages over energy, so counts and shares are approximate.", "A shell's centre is the mean energy of the middle 80% of its filled states, over all its element's atoms, and its marks are the means around their 10% and 90% points. Its count includes its share of the bonds, so a formally empty shell has one too.", "Energies are from the valence-band top, and states are counted down to −17 eV. A shell may have gaps between its marks, so its centre is a mean and needn't be a level. Weight in a distant band can pull a mark far out, and the centre too.", "The shares of the highest filled and the lowest empty state are means over any states that are degenerate with them. Those within 0.3 eV can differ, since a flatter band nearby can outweigh that state.", "The rest of the states lies in shells that aren't named, such as most elements' outer s, or in no orbital, as between the atoms.", "These states are calculated without spin–orbit coupling, which would split Bi 6p and I 5p.", "The remaining notes are on the crystal's structure and ground state.", "The gap of a halide in r²SCAN+rVV10 is typically 25 to 35% too narrow, by our tests.", "With spin–orbit coupling a gap in r²SCAN+rVV10 is usually too narrow, so it needn't be nearer the real one than the gap without."], "caution": "The crystal's structure or ground state is in some doubt; see the notes after the results.", "values": {"filled_shells": {"Bi 6s": {"electrons_per_atom": 2.0, "centre_eV": -9.52, "lower_mark_eV": -13.2, "upper_mark_eV": -2.7}, "Bi 6p": {"electrons_per_atom": 1.8, "centre_eV": null, "lower_mark_eV": null, "upper_mark_eV": -2.6}, "I 5p": {"electrons_per_atom": 4.7, "centre_eV": -1.61, "lower_mark_eV": -4.9, "upper_mark_eV": -0.2}, "Cl 3p": {"electrons_per_atom": 5.4, "centre_eV": -2.3, "lower_mark_eV": -4.3, "upper_mark_eV": -1.0}}, "shares_within_0.3_eV_of_the_valence_band_top_percent": {"I 5p": 59, "Cl 3p": 38, "Bi 6s": 1, "Bi 6p": 1, "the rest": 1}, "shares_within_0.3_eV_of_the_conduction_band_bottom_percent": {"I 5p": 40, "Cl 3p": 34, "Bi 6p": 20, "the rest": 7}, "shares_of_the_highest_filled_state_percent": {"I 5p": 56, "Cl 3p": 41, "Bi 6s": 2, "Bi 6p": 1, "the rest": 1}, "shares_of_the_lowest_empty_state_percent": {"I 5p": 38, "Cl 3p": 31, "Bi 6p": 23, "the rest": 8}}, "structure": {"cell": {"a": 5.983, "b": 19.847, "c": 6.654, "beta": 92.77}, "sites": [["Bi", "4e", 0, 0.0621, 0.25], ["I", "4e", 0, 0.6653, 0.25], ["Cl", "8f", 0.2544, 0.0319, 0.5969], ["Cl", "8f", 0.1699, 0.1616, -0.0109]], "relaxed_in": "r²SCAN+rVV10", "starting_structure": "a calculated one from the Alexandria database"}, "ground_state": {"method": "r²SCAN+rVV10", "program": "our DFT code", "energy_above_hull_meV_per_atom": 56, "magnetic_order": "none"}, "notes_on_the_results": {"notes": ["Part of Bi 6p lies far down, among the s bands, which pull its lower mark down to −14.9 eV, and can pull its centre too, which comes out at −5.12 eV, so neither is given as a value.", "The remaining notes are on the crystal's structure and ground state.", "The crystal's relaxation moved far from the starting structure."]}, "run_times": {"this_property": ["Our DFT code, r²SCAN+rVV10 single point with density of states (12 atoms, 100 k-points, 900-point k-mesh for the density of states): 26 s on 16 vCPUs (AMD EPYC)."]}}